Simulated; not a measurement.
{"formula": "Cd2PuO5", "space_group": "Cmcm", "property": "Bader charges", "method": {"name": "r²SCAN+U (U = 1 eV on Pu), with Bader's analysis of the density", "program": "our DFT code", "known_error": "In our tests on over 100 crystals, our DFT code's and VASP's mean charges of an element differed by 0.01 e in the median, and by about 0.3 e at most, in perchlorates, where our DFT code's match a calculation with all the electrons."}, "notes": ["Sites are numbered by element in the order of the structure's list, and are given only where an element's atoms differ by 0.05 e or more.", "A Bader charge is not an oxidation state: in a salt it's usually smaller, and in an alloy it also counts how the atoms share the space.", "Our own script averages the atoms' charges, and gives any maximum of the density on a bond between two like atoms of a non-metal or metalloid to those atoms.", "The values leave out spin–orbit coupling.", "The remaining notes are on the crystal's structure and ground state.", "With spin–orbit coupling a gap in r²SCAN+U is usually too narrow, so it needn't be nearer the real one than the gap without.", "r²SCAN+U can choose the wrong magnetic order, or give one to a crystal that really has none."], "caution": "The crystal's structure or ground state is in some doubt; see the notes after the results.", "values": {"mean_charges_e": {"Cd": 1.38, "Pu": 2.71, "O": -1.09}, "charges_of_unlike_sites_e": {"O1": -1.18, "O2": -1.03, "O3": -1.11}, "mean_basin_volumes_Å3": {"Cd": 15.6, "Pu": 14.3, "O": 15.7}}, "structure": {"cell": {"a": 4.325, "b": 10.953, "c": 10.678}, "sites": [["Cd", "8f", 0, 0.146, 0.0725], ["Pu", "4c", 0, 0.8231, 0.25], ["O", "4c", 0, 0.288, 0.25], ["O", "8f", 0, 0.0505, 0.6199], ["O", "8f", 0, 0.299, 0.6002]], "relaxed_in": "r²SCAN+U (U = 1 eV on Pu)", "starting_structure": "a calculated one from the Alexandria database"}, "ground_state": {"method": "r²SCAN+U", "program": "our DFT code", "energy_above_hull_meV_per_atom": 131, "magnetic_order": "antiferromagnetic"}, "notes_on_the_results": {"notes": ["The remaining notes are on the crystal's structure and ground state.", "The ground state's moments on plutonium are the spins alone, without the orbital moments that spin–orbit coupling brings. The real moments on plutonium, and their order, may be quite different, or they may vanish.", "The ground state's band edges weren't searched for again with spin–orbit coupling, so its gap with that may be too wide."]}, "run_times": {"this_property": ["Our DFT code, r²SCAN+U single point with Bader charges (32 atoms, 90 k-points, spin-polarised): 77 s on 16 vCPUs (Intel Xeon)."]}}